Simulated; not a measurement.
{"film": "borosilicate glass with four B to 15 Si", "gas": "H₂", "bond": "Si–O", "reaction": "Si–O + H₂ → Si–H + H–O", "method": "Plane-wave PAW DFT in VASP 6.6.1, at Γ, in fixed periodic cells with one molecule and no spin. The learned potential PET-MAD, with D3(BJ), proposed paths from each bond's roomiest sides, chose the bonds that DFT repeats, and chose the optimiser's steps. r²SCAN+rVV10 converged every minimum and saddle on its own forces at 400 eV, and relaxed down both sides of each saddle. Vibrations, and the energies that an outcome or a doubt quotes, are also at those settings. The other energies are single points at those structures, at 600 eV and with harder PAW datasets for most non-metals, in r²SCAN+rVV10, r²SCAN, rev-vdW-DF2 and PBE0-D3(BJ), of which the last three may prefer other structures. The top and the products were also tried as a triplet and with opposed spins, in r²SCAN+rVV10.", "cells": "The film is modelled by 5 periodic cells, with no surface, which were chosen from 12 for a low energy and a wide gap. Each was built from chosen groups, with no dangling bond, by Wooten, Winer and Weaire's bond switching on our own rough springs, at a chosen 2.12 g/cm³, so its chemistry is assumed, and a deposited film has more defects. The learned potential PET-MAD-S 1.6 then relaxed each, with or without a brief anneal, and kept whichever of 40 or more local disturbances lowered it, and r²SCAN+rVV10 relaxed it to zero stress. This record uses 3 of them, with their atoms relaxed again in VASP.", "atoms_in_a_cell": {"Si": 30, "B": 8, "O": 72}, "check_against_measurements": "These reactions missed our check against the literature, which is thin, and covers only H₂O and H₂ at Si–O, Ge–O, Si–Si and Si–N. With zero-point energies, r²SCAN+rVV10's lowest energies of reaction were 0.5 to 1.6 eV under four measured enthalpies, in silica, a sodium silicate and amorphous silicon, with one sign right. That mean error of 1.1 eV, or 530% of their size, misses both our first mark of 35% and the looser 0.3 eV that replaced it. Looking afterwards, we found each measured value between our lowest and typical ones, so these quickly made cells' most strained bonds are probably weaker than those that such measurements see. Only two of three measured orders were right, as H₂ came out harder to free from silicon than from its nitride. Two barriers met their mark of 25% on average, which says little: H₂'s release from silicon was 36% too high, and SiO₂'s typical barrier for H₂O matched a value that a model only extrapolates from the growth of cracks.", "known_errors": "In 14 such reactions of small molecules, all four functionals put the top too low against CCSD(T), by 0.16 to 0.23 eV on average (12 to 18%). So their agreement doesn't bound the error, and a rate may be 10³ to 10⁴ times too high at 25 °C, though tunnelling would raise the true one. Their energies of reaction were 0.03 to 0.05 eV off (4 to 8%). At 26 bonds in films, none of them a sulphide or selenide, our second DFT code agreed in r²SCAN+rVV10 to about 0.01 eV (1 to 2%). So did a 2×2×2 mesh, but for In₂O₃ and silicon's Si–Si, where it was 0.05 to 0.08 eV higher (3 to 13%). The search can miss the molecule's lowest pose near a bond, which leaves a barrier too low. The rest is by the learned potential. In a cell twice as wide, tops moved by 0.05 eV on average (3%) and products by 0.08 eV (13%), mostly down. The choice of random bonds leaves a typical value unsure by about 0.2 eV (11% of a top, and 27% of an energy of reaction), and a lowest value depends on these cells' few most strained bonds. In eight cases of silicon's compounds with no metal, a search with twice the effort moved no lowest or median top or energy of reaction by over 0.07 eV (7% of their mean size).", "definitions": "The molecule H–Y splits across one of the film's bonds M–X, to give M–Y and X–H. Here M is Si, X is O, and Y is the molecule's other H. Energies over the free gas include the strain of making room in a cell of fixed volume, which a surface would spare, and which can outweigh the bonds' own energies in a dense film or for a large molecule. The molecule reacts alone, inside the film. A second molecule, a surface, a charge or a radical can lower the barrier greatly. Other reactions, as where H goes to an atom that isn't bonded to M, weren't searched, and may be easier or end lower. These products too may lie lower once they have moved further apart. The top is the path's highest saddle, and the barrier counts from the lowest minimum found before it, which is usually the intact molecule near the bond or bound to M. Its way through the film to that minimum isn't included, and may be the slower step. The potential also proposed other forms of the molecule and of the products near the path's two ends, and the ways between those and the path weren't followed. The energy of reaction is that of the products' lowest form found. Where the film relaxed lower once the gas was taken away, energies count from that. Rates are for one bond, by harmonic transition-state theory, with no tunnelling or back reaction. Only the molecule, M, X and X's own H vibrate, none more softly than 60 cm⁻¹. A prefactor goes with the barrier as given, and so holds the zero-point term. The rate at 1 bar is the rate once there times the chance that a molecule is there, in equilibrium with an ideal gas, and free energies have each gas at 1 bar. The film needn't last at these temperatures.", "search": "The cells have 360 such bonds. The potential searched 24 at random, and 24 more whose tops or products were their cell's lowest in a quicker look at the rest. At the random ones it found a saddle at 23 and products that didn't last at 1. Those counts aren't DFT's.", "summary_eV": {"the lowest top over the free gas": {"r²SCAN+rVV10": 2.11, "r²SCAN": 2.2, "rev-vdW-DF2": 2.1, "PBE0-D3(BJ)": 2.08}, "the barrier at the bond with the lowest top": {"r²SCAN+rVV10": 2.04, "r²SCAN": 2.03, "rev-vdW-DF2": 1.99, "PBE0-D3(BJ)": 2.02}, "the lowest energy of reaction": {"r²SCAN+rVV10": 0.51, "r²SCAN": 0.59, "rev-vdW-DF2": 0.58, "PBE0-D3(BJ)": 0.4}, "a typical top over the free gas": {"r²SCAN+rVV10": 2.65, "r²SCAN": 2.75, "rev-vdW-DF2": 2.59, "PBE0-D3(BJ)": 2.62, "note": "It's over 3 bonds."}, "a typical barrier": {"r²SCAN+rVV10": 2.68, "r²SCAN": 2.7, "rev-vdW-DF2": 2.59, "PBE0-D3(BJ)": 2.66, "note": "It's over 3 bonds."}, "a typical energy of reaction": {"r²SCAN+rVV10": 1.39, "r²SCAN": 1.48, "rev-vdW-DF2": 1.36, "PBE0-D3(BJ)": 1.3, "note": "It's over 3 bonds."}}, "methods_agree_on": {"the sign of the lowest energy of reaction": true, "the sign of a typical energy of reaction": true, "the order of the bonds' tops": true, "the order of their energies of reaction": true}, "bonds": [{"cell": 1, "atoms_M_and_X": [4, 72], "chosen_for": "being typical", "outcome": "The path has one saddle. The products' lowest form is 0.07 eV under the path's own end.", "over_the_free_gas_and_the_bare_film_eV": {"before the top": {"r²SCAN+rVV10": -0.06, "r²SCAN": 0.02, "rev-vdW-DF2": -0.04, "PBE0-D3(BJ)": -0.07}, "top": {"r²SCAN+rVV10": 2.62, "r²SCAN": 2.72, "rev-vdW-DF2": 2.54, "PBE0-D3(BJ)": 2.6}, "products": {"r²SCAN+rVV10": 1.5, "r²SCAN": 1.6, "rev-vdW-DF2": 1.44, "PBE0-D3(BJ)": 1.42}}, "barrier_eV": {"r²SCAN+rVV10": 2.68, "r²SCAN": 2.69, "rev-vdW-DF2": 2.59, "PBE0-D3(BJ)": 2.68}, "r²SCAN+rVV10": {"zero-point_energies_to_add_eV": {"before the top": 0.07, "top": 0.13, "products": 0.26}, "top's_imaginary_wavenumber_with_the_rest_of_the_film_held_per_cm": 971, "bare_film": {"M's_neighbours_Å": "O 1.60, O 1.61, O 1.63, O 1.63", "X's_neighbours_Å": "Si 1.62, Si 1.63", "angles_at_X_from_M_degrees": [126], "distances_Å": {"M–X": 1.63}, "Bader_charges": {"M": 3.26, "X": -1.63}, "gap_at_Γ_eV": {"r²SCAN+rVV10": 6.2, "PBE0-D3(BJ)": 8.24}}, "before the top": {"distances_Å": {"M–X": 1.63, "M–Y": 3.9, "Y–H": 0.74, "X–H": 3.99}, "Bader_charges": {"M": 3.26, "X": -1.63, "Y": 0.0, "H": 0.0}, "Y's_neighbours_Å": "H 0.74", "gap_at_Γ_eV": {"r²SCAN+rVV10": 6.26, "PBE0-D3(BJ)": 8.31}}, "top": {"distances_Å": {"M–X": 1.85, "M–Y": 1.66, "Y–H": 1.17, "X–H": 1.1}, "Bader_charges": {"M": 3.2, "X": -1.54, "Y": -0.6, "H": 0.57}, "gap_at_Γ_eV": {"r²SCAN+rVV10": 5.49, "PBE0-D3(BJ)": 7.27}}, "products": {"distances_Å": {"M–X": 3.27, "M–Y": 1.44, "Y–H": 2.96, "X–H": 0.97}, "Bader_charges": {"M": 3.12, "X": -1.47, "Y": -0.65, "H": 0.66}, "Y's_neighbours_Å": "Si 1.44", "gap_at_Γ_eV": {"r²SCAN+rVV10": 6.12, "PBE0-D3(BJ)": 7.99}}, "atoms_about_M_at_the_top_Å": "Si(M) 0.00 0.00 0.00; O -1.31 0.86 0.43; O 1.28 0.81 -0.63; H(Y) -0.58 -0.21 -1.54; O 0.75 -0.35 1.46; O(X) -0.45 -1.78 -0.21; H(H) -0.65 -1.32 -1.19; B 0.28 -0.68 2.68; Si 1.70 1.49 -2.04; Si 0.48 -3.08 0.23; O 1.99 -2.57 0.16; O 0.88 0.85 -3.28; O -3.37 0.15 -1.08; B 0.79 -0.45 -3.69; O -0.07 -3.47 1.69; O -0.40 -0.93 -4.11; O 0.30 -4.27 -0.81", "rates": {"25 °C": {"log10_prefactor_per_s": 10.5, "log10_rate_once_there_per_s": -34.8, "log10_rate_at_1_bar_per_s": -38.9, "its_range_over_the_methods": [-40.6, -37.7], "free_energy_of_reaction_eV": 2.06}, "400 °C": {"log10_prefactor_per_s": 10.5, "log10_rate_once_there_per_s": -9.6, "log10_rate_at_1_bar_per_s": -13.6, "its_range_over_the_methods": [-14.4, -13.1], "free_energy_of_reaction_eV": 2.53}, "900 °C": {"log10_prefactor_per_s": 10.3, "log10_rate_once_there_per_s": -1.2, "log10_rate_at_1_bar_per_s": -5.0, "its_range_over_the_methods": [-5.5, -4.7], "free_energy_of_reaction_eV": 3.16}}}}, {"cell": 1, "atoms_M_and_X": [9, 81], "chosen_for": "a low top", "outcome": "The path has one saddle.", "over_the_free_gas_and_the_bare_film_eV": {"before the top": {"r²SCAN+rVV10": -0.12, "r²SCAN": -0.04, "rev-vdW-DF2": -0.14, "PBE0-D3(BJ)": -0.14}, "top": {"r²SCAN+rVV10": 2.28, "r²SCAN": 2.37, "rev-vdW-DF2": 2.19, "PBE0-D3(BJ)": 2.24}, "products": {"r²SCAN+rVV10": 0.86, "r²SCAN": 0.94, "rev-vdW-DF2": 0.78, "PBE0-D3(BJ)": 0.8}}, "barrier_eV": {"r²SCAN+rVV10": 2.4, "r²SCAN": 2.4, "rev-vdW-DF2": 2.32, "PBE0-D3(BJ)": 2.38}, "r²SCAN+rVV10": {"zero-point_energies_to_add_eV": {"before the top": 0.03, "top": 0.13, "products": 0.26}, "top's_imaginary_wavenumber_with_the_rest_of_the_film_held_per_cm": 1038, "bare_film": {"M's_neighbours_Å": "O 1.61, O 1.62, O 1.63, O 1.63", "X's_neighbours_Å": "B 1.37, Si 1.62", "angles_at_X_from_M_degrees": [136], "distances_Å": {"M–X": 1.62}, "Bader_charges": {"M": 3.26, "X": -1.63}, "gap_at_Γ_eV": {"r²SCAN+rVV10": 6.2, "PBE0-D3(BJ)": 8.24}}, "before the top": {"distances_Å": {"M–X": 1.62, "M–Y": 3.54, "Y–H": 0.75, "X–H": 2.86}, "Bader_charges": {"M": 3.26, "X": -1.63, "Y": 0.01, "H": -0.01}, "Y's_neighbours_Å": "H 0.75", "gap_at_Γ_eV": {"r²SCAN+rVV10": 6.25, "PBE0-D3(BJ)": 8.3}}, "top": {"distances_Å": {"M–X": 1.85, "M–Y": 1.66, "Y–H": 1.14, "X–H": 1.13}, "Bader_charges": {"M": 3.21, "X": -1.52, "Y": -0.58, "H": 0.54}, "gap_at_Γ_eV": {"r²SCAN+rVV10": 5.61, "PBE0-D3(BJ)": 7.44}}, "products": {"distances_Å": {"M–X": 3.35, "M–Y": 1.46, "Y–H": 1.94, "X–H": 0.97}, "Bader_charges": {"M": 3.12, "X": -1.44, "Y": -0.66, "H": 0.64}, "Y's_neighbours_Å": "Si 1.46", "gap_at_Γ_eV": {"r²SCAN+rVV10": 6.28, "PBE0-D3(BJ)": 8.33}}, "atoms_about_M_at_the_top_Å": "Si(M) 0.00 0.00 0.00; O 1.47 -0.48 0.57; O -0.44 -0.38 -1.54; H(Y) -0.66 -1.45 0.50; O 0.35 1.63 -0.18; O(X) -1.42 0.40 1.11; H(H) -1.40 -0.72 0.97; Si 2.03 -0.63 2.07; B -2.55 1.24 1.02; O 0.73 -0.49 3.03; O -3.69 0.71 0.56; O -2.47 2.53 1.45", "rates": {"25 °C": {"log10_prefactor_per_s": 9.0, "log10_rate_once_there_per_s": -31.6, "log10_rate_at_1_bar_per_s": -33.1, "its_range_over_the_methods": [-34.5, -31.6], "free_energy_of_reaction_eV": 1.42}, "400 °C": {"log10_prefactor_per_s": 9.0, "log10_rate_once_there_per_s": -9.0, "log10_rate_at_1_bar_per_s": -11.1, "its_range_over_the_methods": [-11.7, -10.4], "free_energy_of_reaction_eV": 1.89}, "900 °C": {"log10_prefactor_per_s": 8.9, "log10_rate_once_there_per_s": -1.4, "log10_rate_at_1_bar_per_s": -3.6, "its_range_over_the_methods": [-3.9, -3.2], "free_energy_of_reaction_eV": 2.52}}}}, {"cell": 2, "atoms_M_and_X": [1, 55], "chosen_for": "being typical", "outcome": "The path has one saddle. The barrier counts from another minimum of the molecule's, which lies 0.02 eV under the path's start. The products' lowest form is 0.11 eV under the path's own end.", "over_the_free_gas_and_the_bare_film_eV": {"before the top": {"r²SCAN+rVV10": -0.11, "r²SCAN": -0.03, "rev-vdW-DF2": -0.13, "PBE0-D3(BJ)": -0.13}, "top": {"r²SCAN+rVV10": 2.69, "r²SCAN": 2.77, "rev-vdW-DF2": 2.59, "PBE0-D3(BJ)": 2.62}, "products": {"r²SCAN+rVV10": 1.39, "r²SCAN": 1.46, "rev-vdW-DF2": 1.33, "PBE0-D3(BJ)": 1.26}}, "barrier_eV": {"r²SCAN+rVV10": 2.79, "r²SCAN": 2.8, "rev-vdW-DF2": 2.71, "PBE0-D3(BJ)": 2.75}, "r²SCAN+rVV10": {"zero-point_energies_to_add_eV": {"before the top": 0.02, "top": 0.13, "products": 0.23}, "top's_imaginary_wavenumber_with_the_rest_of_the_film_held_per_cm": 879, "bare_film": {"M's_neighbours_Å": "O 1.62, O 1.63, O 1.63, O 1.63", "X's_neighbours_Å": "Si 1.62, Si 1.63", "angles_at_X_from_M_degrees": [124], "distances_Å": {"M–X": 1.63}, "Bader_charges": {"M": 3.25, "X": -1.63}, "gap_at_Γ_eV": {"r²SCAN+rVV10": 6.21, "PBE0-D3(BJ)": 8.25}}, "before the top": {"distances_Å": {"M–X": 1.63, "M–Y": 5.29, "Y–H": 0.75, "X–H": 4.62}, "Bader_charges": {"M": 3.25, "X": -1.63, "Y": 0.0, "H": 0.0}, "Y's_neighbours_Å": "H 0.75", "gap_at_Γ_eV": {"r²SCAN+rVV10": 6.25, "PBE0-D3(BJ)": 8.3}}, "top": {"distances_Å": {"M–X": 1.83, "M–Y": 1.65, "Y–H": 1.25, "X–H": 1.09}, "Bader_charges": {"M": 3.2, "X": -1.53, "Y": -0.61, "H": 0.57}, "gap_at_Γ_eV": {"r²SCAN+rVV10": 5.33, "PBE0-D3(BJ)": 7.1}}, "products": {"distances_Å": {"M–X": 3.57, "M–Y": 1.46, "Y–H": 2.99, "X–H": 0.96}, "Bader_charges": {"M": 3.12, "X": -1.46, "Y": -0.66, "H": 0.65}, "Y's_neighbours_Å": "Si 1.46", "gap_at_Γ_eV": {"r²SCAN+rVV10": 6.16, "PBE0-D3(BJ)": 8.08}}, "atoms_about_M_at_the_top_Å": "Si(M) 0.00 0.00 0.00; O 0.65 0.19 1.50; H(Y) -1.13 -0.95 0.73; O 0.16 -1.13 -1.19; O 0.87 1.22 -0.78; O(X) -1.57 0.91 -0.17; H(H) -1.84 0.02 0.39; B 1.76 -0.31 2.09; Si -0.57 -1.23 -2.63; Si -2.28 1.10 -1.69; O -1.68 -0.02 -2.67; O -1.96 2.57 -2.23; O -3.84 0.90 -1.37", "rates": {"25 °C": {"log10_prefactor_per_s": 8.4, "log10_rate_once_there_per_s": -38.8, "log10_rate_at_1_bar_per_s": -40.1, "its_range_over_the_methods": [-41.4, -38.5], "free_energy_of_reaction_eV": 1.89}, "400 °C": {"log10_prefactor_per_s": 8.6, "log10_rate_once_there_per_s": -12.3, "log10_rate_at_1_bar_per_s": -14.2, "its_range_over_the_methods": [-14.7, -13.4], "free_energy_of_reaction_eV": 2.31}, "900 °C": {"log10_prefactor_per_s": 8.5, "log10_rate_once_there_per_s": -3.5, "log10_rate_at_1_bar_per_s": -5.3, "its_range_over_the_methods": [-5.7, -4.9], "free_energy_of_reaction_eV": 2.86}}}}, {"cell": 2, "atoms_M_and_X": [26, 68], "chosen_for": "being typical", "outcome": "The path has one saddle. The products' lowest form is 0.13 eV under the path's own end.", "over_the_free_gas_and_the_bare_film_eV": {"before the top": {"r²SCAN+rVV10": 0.07, "r²SCAN": 0.16, "rev-vdW-DF2": 0.15, "PBE0-D3(BJ)": 0.06}, "top": {"r²SCAN+rVV10": 2.65, "r²SCAN": 2.76, "rev-vdW-DF2": 2.63, "PBE0-D3(BJ)": 2.62}, "products": {"r²SCAN+rVV10": 1.3, "r²SCAN": 1.4, "rev-vdW-DF2": 1.31, "PBE0-D3(BJ)": 1.21}}, "barrier_eV": {"r²SCAN+rVV10": 2.58, "r²SCAN": 2.59, "rev-vdW-DF2": 2.48, "PBE0-D3(BJ)": 2.56}, "r²SCAN+rVV10": {"zero-point_energies_to_add_eV": {"before the top": 0.09, "top": 0.13, "products": 0.25}, "top's_imaginary_wavenumber_with_the_rest_of_the_film_held_per_cm": 915, "bare_film": {"M's_neighbours_Å": "O 1.61, O 1.61, O 1.62, O 1.62", "X's_neighbours_Å": "Si 1.62, Si 1.62", "angles_at_X_from_M_degrees": [136], "distances_Å": {"M–X": 1.62}, "Bader_charges": {"M": 3.27, "X": -1.63}, "gap_at_Γ_eV": {"r²SCAN+rVV10": 6.21, "PBE0-D3(BJ)": 8.25}}, "before the top": {"distances_Å": {"M–X": 1.62, "M–Y": 3.13, "Y–H": 0.74, "X–H": 2.61}, "Bader_charges": {"M": 3.27, "X": -1.63, "Y": 0.02, "H": -0.01}, "Y's_neighbours_Å": "H 0.74", "gap_at_Γ_eV": {"r²SCAN+rVV10": 6.23, "PBE0-D3(BJ)": 8.26}}, "top": {"distances_Å": {"M–X": 1.81, "M–Y": 1.65, "Y–H": 1.23, "X–H": 1.08}, "Bader_charges": {"M": 3.23, "X": -1.55, "Y": -0.61, "H": 0.6}, "gap_at_Γ_eV": {"r²SCAN+rVV10": 5.47, "PBE0-D3(BJ)": 7.24}}, "products": {"distances_Å": {"M–X": 2.91, "M–Y": 1.46, "Y–H": 3.36, "X–H": 0.97}, "Bader_charges": {"M": 3.13, "X": -1.47, "Y": -0.65, "H": 0.65}, "Y's_neighbours_Å": "Si 1.46", "gap_at_Γ_eV": {"r²SCAN+rVV10": 6.18, "PBE0-D3(BJ)": 8.19}}, "atoms_about_M_at_the_top_Å": "Si(M) 0.00 0.00 0.00; O -0.05 -1.08 -1.22; O 0.12 -0.47 1.56; H(Y) 1.65 -0.02 -0.16; O -1.61 0.47 -0.07; O(X) 0.52 1.71 -0.24; H(H) 1.46 1.19 -0.32; B -0.50 -2.16 -1.86; Si -0.08 3.14 -0.86; O -1.15 2.77 -1.96; O -0.70 3.93 0.42; B 3.12 -2.09 -1.50; O 3.59 -0.90 -1.91; O 1.19 3.85 -1.54", "rates": {"25 °C": {"log10_prefactor_per_s": 11.5, "log10_rate_once_there_per_s": -32.1, "log10_rate_at_1_bar_per_s": -39.4, "its_range_over_the_methods": [-41.2, -38.8], "free_energy_of_reaction_eV": 1.85}, "400 °C": {"log10_prefactor_per_s": 11.4, "log10_rate_once_there_per_s": -7.9, "log10_rate_at_1_bar_per_s": -13.8, "its_range_over_the_methods": [-14.6, -13.6], "free_energy_of_reaction_eV": 2.32}, "900 °C": {"log10_prefactor_per_s": 11.3, "log10_rate_once_there_per_s": 0.2, "log10_rate_at_1_bar_per_s": -5.1, "its_range_over_the_methods": [-5.6, -5.0], "free_energy_of_reaction_eV": 2.95}}}}, {"cell": 3, "atoms_M_and_X": [15, 105], "chosen_for": "a low top and low products", "outcome": "The path has one saddle.", "over_the_free_gas_and_the_bare_film_eV": {"before the top": {"r²SCAN+rVV10": 0.07, "r²SCAN": 0.17, "rev-vdW-DF2": 0.11, "PBE0-D3(BJ)": 0.06}, "top": {"r²SCAN+rVV10": 2.11, "r²SCAN": 2.2, "rev-vdW-DF2": 2.1, "PBE0-D3(BJ)": 2.08}, "products": {"r²SCAN+rVV10": 0.51, "r²SCAN": 0.59, "rev-vdW-DF2": 0.58, "PBE0-D3(BJ)": 0.4}}, "barrier_eV": {"r²SCAN+rVV10": 2.04, "r²SCAN": 2.03, "rev-vdW-DF2": 1.99, "PBE0-D3(BJ)": 2.02}, "r²SCAN+rVV10": {"zero-point_energies_to_add_eV": {"before the top": 0.11, "top": 0.11, "products": 0.28}, "top's_imaginary_wavenumber_with_the_rest_of_the_film_held_per_cm": 1101, "bare_film": {"M's_neighbours_Å": "O 1.62, O 1.62, O 1.62, O 1.63", "X's_neighbours_Å": "B 1.37, Si 1.63", "angles_at_X_from_M_degrees": [137], "distances_Å": {"M–X": 1.63}, "Bader_charges": {"M": 3.27, "X": -1.62}, "gap_at_Γ_eV": {"r²SCAN+rVV10": 6.21, "PBE0-D3(BJ)": 8.28}}, "before the top": {"distances_Å": {"M–X": 1.63, "M–Y": 3.02, "Y–H": 0.74, "X–H": 2.52}, "Bader_charges": {"M": 3.27, "X": -1.62, "Y": 0.0, "H": 0.01}, "Y's_neighbours_Å": "H 0.74", "gap_at_Γ_eV": {"r²SCAN+rVV10": 6.25, "PBE0-D3(BJ)": 8.31}}, "top": {"distances_Å": {"M–X": 1.9, "M–Y": 1.7, "Y–H": 0.99, "X–H": 1.25}, "Bader_charges": {"M": 3.21, "X": -1.52, "Y": -0.5, "H": 0.44}, "gap_at_Γ_eV": {"r²SCAN+rVV10": 6.13, "PBE0-D3(BJ)": 8.05}}, "products": {"distances_Å": {"M–X": 2.84, "M–Y": 1.47, "Y–H": 2.24, "X–H": 0.97}, "Bader_charges": {"M": 3.12, "X": -1.42, "Y": -0.66, "H": 0.63}, "Y's_neighbours_Å": "Si 1.47", "gap_at_Γ_eV": {"r²SCAN+rVV10": 6.33, "PBE0-D3(BJ)": 8.39}}, "atoms_about_M_at_the_top_Å": "Si(M) 0.00 0.00 0.00; O -0.79 -0.13 -1.41; O 0.72 1.45 0.23; O 1.34 -0.92 -0.23; H(Y) -0.47 -1.28 1.02; H(H) -1.11 -0.59 1.32; O(X) -1.46 0.59 1.06; B -1.86 1.65 1.84; O -3.12 -1.04 -0.63; O -2.05 2.88 1.32; O -2.07 1.46 3.19", "rates": {"25 °C": {"log10_prefactor_per_s": 12.3, "log10_rate_once_there_per_s": -22.2, "log10_rate_at_1_bar_per_s": -29.9, "its_range_over_the_methods": [-31.5, -29.4], "free_energy_of_reaction_eV": 1.09}, "400 °C": {"log10_prefactor_per_s": 12.0, "log10_rate_once_there_per_s": -3.2, "log10_rate_at_1_bar_per_s": -9.5, "its_range_over_the_methods": [-10.2, -9.3], "free_energy_of_reaction_eV": 1.57}, "900 °C": {"log10_prefactor_per_s": 11.8, "log10_rate_once_there_per_s": 3.1, "log10_rate_at_1_bar_per_s": -2.6, "its_range_over_the_methods": [-3.0, -2.5], "free_energy_of_reaction_eV": 2.22}}}}], "run_times": ["r²SCAN+rVV10 relaxation of the film alone, in VASP, 3 runs (110 atoms): 258 to 313 s each on 16 vCPUs (AMD EPYC).", "a search for the reaction's paths with the learned potential PET-MAD and D3(BJ), 3 runs (112 atoms): 2,657 to 3,416 s each on 8 vCPUs (AMD EPYC, Intel Xeon).", "r²SCAN+rVV10 search for the saddle and its two sides, in VASP, with the learned potential PET-MAD choosing the steps, 5 runs (112 atoms): 1,593 to 4,111 s each on 16 vCPUs (AMD EPYC, Intel Xeon).", "r²SCAN+rVV10 relaxation of the products, in VASP, with the learned potential PET-MAD choosing the steps, 5 runs (112 atoms): 169 to 602 s each on 16 vCPUs (AMD EPYC, Intel Xeon).", "single points in r²SCAN+rVV10, then rev-vdW-DF2, then r²SCAN, then PBE0-D3(BJ), in VASP, 19 runs (2 to 112 atoms): 162 to 2,367 s each on 16 vCPUs (AMD EPYC, Intel Xeon).", "r²SCAN+rVV10 vibrations of the reacting atoms, by finite differences, in VASP, 20 runs (110 to 112 atoms): 599 to 1,927 s each on 16 vCPUs (AMD EPYC, Intel Xeon).", "r²SCAN+rVV10 single points with no spin, opposed spins and as a triplet, in VASP, 10 runs (112 atoms): 479 to 2,485 s each on 16 vCPUs (AMD EPYC, Intel Xeon).", "r²SCAN+rVV10 relaxation of the film once the gas is taken out, in VASP, with the learned potential PET-MAD choosing the steps, 5 runs (110 atoms): 159 to 255 s each on 16 vCPUs (AMD EPYC, Intel Xeon).", "r²SCAN+rVV10 relaxation and vibrations of the free gas, in VASP (2 atoms): 198 s on 16 vCPUs (AMD EPYC)."]}